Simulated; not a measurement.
{"formula": "Ce2Te4O11Cl2", "space_group": "P-1", "property": "spin–orbit splittings at the band edges", "method": {"name": "r²SCAN with spin–orbit coupling", "program": "dft", "known_error": "In our tests on 11 semiconductors with no atom heavier than tellurium, r²SCAN's split-off energies were typically 5% under the measured ones (in Carrier and Wei, arXiv:cond-mat/0403409), while its gaps are usually too narrow, and its spin splittings have had only one test against measurement (Sakano et al., arXiv:1205.3005)."}, "notes": ["The bands, and so the gap, were made self-consistent with spin–orbit coupling, with no atom moved.", "The crystal has an inversion, which with time reversal keeps every level twofold, so no band's spins are split.", "Coordinates of k are in the reciprocal axes of the conventional cell.", "The remaining notes are on the crystal's structure and ground state.", "The gap in r²SCAN is typically 20 to 30% too narrow, by our tests.", "With spin–orbit coupling a gap in r²SCAN is usually too narrow, so it needn't be nearer the real one than the gap without."], "caution": "The crystal's structure or ground state is in some doubt; see the notes after the results.", "structure": {"cell": {"a": 8.168, "b": 9.762, "c": 10.615, "alpha": 109.41, "beta": 108.99, "gamma": 98.22}, "sites": [["Ce", "2i", 0.1185, 0.3898, 0.3815], ["Ce", "2i", 0.3791, 0.1179, 0.1132], ["Te", "2i", 0.0364, 0.7392, 0.0475], ["Te", "2i", 0.2453, 0.9841, 0.6935], ["Te", "2i", 0.3005, 0.4648, 0.7605], ["Te", "2i", 0.4922, 0.234, 0.5021], ["Cl", "2i", 0.1343, 0.9019, 0.3922], ["Cl", "2i", 0.3935, 0.6192, 0.1222], ["O", "2i", 0.0087, 0.3532, 0.1507], ["O", "2i", 0.0653, 0.8193, 0.653], ["O", "2i", 0.1018, 0.4908, 0.6192], ["O", "2i", 0.1562, 0.175, 0.9742], ["O", "2i", 0.2113, 0.9121, 0.0911], ["O", "2i", 0.3255, 0.2418, 0.3322], ["O", "2i", 0.3265, 0.5932, 0.4395], ["O", "2i", 0.3392, 0.3633, 0.5879], ["O", "2i", 0.3819, 0.0036, 0.8874], ["O", "2i", 0.4216, 0.884, 0.6562], ["O", "2i", 0.4437, 0.6574, 0.8214]], "relaxed_in": "r²SCAN", "starting_structure": "a measured one from the Crystallography Open Database"}, "values": {"r²SCAN_gap_without_the_coupling_eV": 1.59, "r²SCAN_gap_with_the_coupling_eV": 1.49, "valence_top_at": "zone-boundary point k = (0.5, 0, −0.5)", "conduction_bottom_at": "near k = (0.08, 0.33, −0.25)", "valence_spin_splitting_meV": 0, "valence_spin_splitting_coefficient_α_eV_Å": 0, "conduction_spin_splitting_meV": 0, "conduction_spin_splitting_coefficient_α_eV_Å": 0}, "ground_state": {"method": "r²SCAN", "program": "dft", "energy_above_hull_meV_per_atom": 0, "magnetic_order": "none"}, "notes_on_the_results": {"notes": ["Without the coupling, neither edge is a threefold level that lies clear of the other bands, so no split-off energy is given.", "The remaining notes are on the crystal's structure and ground state.", "The ground state's band edges weren't searched for again with spin–orbit coupling, so its gap with that may be too wide."]}, "run_times": {"this_property": ["r²SCAN+SOC single point with band energies (38 atoms, 18 k-points, with a search for the band edges over many further k-points): 40 s on 16 vCPUs (AMD EPYC)."]}}